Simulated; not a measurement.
{"formula": "Rb3NaCr2O8", "space_group": "P-3m1", "property": "orbital make-up of the electronic states", "method": {"name": "r²SCAN, with Löwdin's projections of the states", "program": "our DFT code", "known_error": "In our tests on 61 crystals, our DFT code and VASP agreed within 0.05 eV on a centre and 1 point on a share nine times in ten, but another choice of orbitals often changes a share by 10 to 60% of itself, and typically moves a centre by 0.1 eV, or by 0.3 for an early metal's d and 0.7 for a metal's p."}, "notes": ["Our DFT code projects the states on free atoms' orbitals, made orthogonal by Löwdin's method, and our own script averages over energy, so counts and shares are approximate.", "A shell's centre is the mean energy of the middle 80% of its filled states, over all its element's atoms, and its marks are the means around their 10% and 90% points. Its count includes its share of the bonds, so a formally empty shell has one too.", "What a shell has below the lowest energy that is counted, as in the 2s bands of N, O and F, is left out, so its count can be short.", "Energies are from the valence-band top, and states are counted down to −12 eV, or −17 for Rb 4p. A shell may have gaps between its marks, so its centre is a mean and needn't be a level. Weight in a distant band can pull a mark far out, and the centre too.", "The shares of the highest filled and the lowest empty state are means over any states that are degenerate with them. Those within 0.3 eV can differ, since a flatter band nearby can outweigh that state.", "The rest of the states lies in shells that aren't named, such as most elements' outer s, or in no orbital, as between the atoms. Most metals' empty p shells aren't projected on, so their neighbours' counts and shares take in part of that weight.", "These states are calculated without spin–orbit coupling, which would split Rb 4p.", "The remaining notes are on the crystal's structure and ground state.", "In a chromate or an alkali metal's vanadate, the gap in r²SCAN can be too wide, as four were by 15 to 23% in our tests."], "structure": {"cell": {"a": 5.952, "c": 7.759}, "sites": [["Rb", "1a", 0, 0, 0], ["Rb", "2d", "1/3", "2/3", 0.3324], ["Na", "1b", 0, 0, 0.5], ["Cr", "2d", "1/3", "2/3", 0.767], ["O", "2d", "1/3", "2/3", 0.9758], ["O", "6i", 0.1833, 0.8167, 0.6929]], "relaxed_in": "r²SCAN", "starting_structure": "a calculated one, made by putting other elements into a structure from the Materials Project or the Crystallography Open Database and relaxing it with the learned potential PET-OMat"}, "values": {"filled_shells": {"Rb 4p": {"electrons_per_atom": 6.0, "centre_eV": -8.26, "lower_mark_eV": -8.4, "upper_mark_eV": -8.1}, "Cr 3d": {"electrons_per_atom": 3.9, "centre_eV": -3.22, "lower_mark_eV": -3.5, "upper_mark_eV": -3.0}, "O 2p": {"electrons_per_atom": 4.8, "centre_eV": -1.63, "lower_mark_eV": -3.4, "upper_mark_eV": -0.1}}, "shares_within_0.3_eV_of_the_valence_band_top_percent": {"O 2p": 99, "the rest": 1}, "shares_within_0.3_eV_of_the_conduction_band_bottom_percent": {"Cr 3d": 53, "O 2p": 40, "the rest": 8}, "shares_of_the_highest_filled_state_percent": {"O 2p": 99, "the rest": 1}, "shares_of_the_lowest_empty_state_percent": {"Cr 3d": 52, "O 2p": 36, "the rest": 12}}, "ground_state": {"method": "r²SCAN", "program": "our DFT code", "energy_above_hull_meV_per_atom": 0, "magnetic_order": "none"}, "notes_on_the_results": {"notes": ["The highest energy at which Rb 4p holds most of the states is −8.09 eV, and the next band begins 4.40 eV above that."]}, "run_times": {"this_property": ["Our DFT code, r²SCAN single point with density of states (14 atoms, 100 k-points, 847-point k-mesh for the density of states): 8 s on 16 vCPUs (AMD EPYC)."]}}